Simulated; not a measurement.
{"formula": "ZrSnS3", "space_group": "Pnma", "property": "point defect", "of": {"defect": "interstitial S"}, "method": {"name": "r²SCAN+rVV10 supercell at one k-point, searched from several starting structures in PBEsol, corrected for its size, and set against HSE06's band edges", "program": "VASP 6.6.1, with our DFT code for the band edges and the permittivity, and pydefect 0.10.1 for the correction"}, "notes": ["Charges from 0 to −2 were calculated, in a supercell of 60 atoms whose images lie 10.0 Å apart. There, at one mean-value k-point, away from Γ, VASP relaxed nine defect structures with PBEsol, and then, with r²SCAN+rVV10, the best at each charge that the defect held. A relaxation stops, often at its first step in the second functional, once it is predicted to gain under 4 meV more in the first or 8 meV in the second, and that gain is counted. One that runs out of steps may have up to 50 meV left. The size correction (after Kumagai and Oba) uses a static permittivity of 16 to 31 by axis.", "Each charge's spin was chosen at a k-point that splits degenerate levels, and in PBEsol unless another came close there, so a higher one may be the true one. Only its likeliest places were calculated, so a lower one may have been missed. Only the nearest neighbours are listed, so longer bonds may be left out.", "The remaining notes are on the crystal's structure and ground state.", "The gap in r²SCAN+rVV10 is typically 20 to 30% too narrow, by our tests."], "values": {"host_band_gap_eV": 1.52, "stable_charges": [0, -2], "further_charges_may_be_stable": true, "transition_levels": [{"charges": "0/-2", "above_valence_band_eV": 1.15, "below_conduction_band_eV": 0.38}], "formation_energy_with_fermi_level_at_valence_band_top_eV": {"0": 1.69, "-1": 3.06, "-2": 3.98}, "formation_energy_with_fermi_level_in_mid_gap_eV": 1.69, "growth_for_these_energies": {"favours_the_defect": "most", "chemical_potentials_from_elements_at_0_K_eV": {"S": -0.45}, "in_equilibrium_with": ["solid ZrS₂ from the Materials Project", "solid SnS₂ from the Materials Project"]}, "opposite_growth": {"chemical_potentials_from_elements_at_0_K_eV": {"S": -1.12}, "in_equilibrium_with": ["elemental Sn", "solid ZrS₂ from the Materials Project"], "adds_to_formation_energy_eV": 0.67}, "capture_of_a_carrier": {"charge_before": -2, "captures": "hole", "zero_phonon_line_eV": 0.91, "relaxation_energy_eV": 0.39, "mean_phonon_energy_meV": 23, "huang_rhys_factor": 16.6, "classical_barrier_to_nonradiative_capture_eV": 0.18, "emission_peak_if_radiative_eV": 0.52, "emission_width_at_300_K_eV": 0.34}}, "structure": {"cell": {"a": 9.303, "b": 3.728, "c": 13.83}, "sites": [["Zr", "4c", 0.1622, 0.25, 0.0484], ["Sn", "4c", 0.0445, 0.25, 0.6715], ["S", "4c", 0.0113, 0.25, 0.8921], ["S", "4c", 0.1702, 0.25, 0.4928], ["S", "4c", 0.2719, 0.25, 0.2167]], "relaxed_in": "r²SCAN+rVV10", "starting_structure": "a measured one from the Crystallography Open Database"}, "ground_state": {"method": "r²SCAN+rVV10", "program": "our DFT code", "energy_above_hull_meV_per_atom": 0, "magnetic_order": "none"}, "notes_on_the_results": {"notes": ["Aligned by the mean electrostatic potential, HSE06's valence-band top lies 0.20 eV below r²SCAN+rVV10's, and its conduction-band bottom 0.20 eV above r²SCAN+rVV10's, whose gap is 1.13 eV with the supercell's settings. These values leave out spin–orbit coupling, which hardly changes the ground state's gap. Unless it is said below, a deep level stays put while those edges move, so its depth changes by that edge's shift.", "The level (0/−2) takes more than one electron at once (negative U), and there the charge −1 lies 0.23 eV higher.", "At a charge of −2, it has 3 Zr at 2.52 to 2.54 Å and 4 S at 2.68 to 2.89 Å. At a charge of 0, it has 1 S at 2.07 Å, and one S atom has moved 1.2 Å away from it.", "From its element at 0 K, whatever else that would form, it costs 0.45 eV less.", "At a charge of −2 the defect can capture a hole from the valence-band top, which frees 0.91 eV. The atoms then move, by 4.6 amu^½ Å in mass-weighted distance, and give 0.39 eV to phonons, so the emission peaks at 0.52 eV. Of that relaxation, 0.10 eV is the correction for the cell's size, mostly for the ions' polarisation beyond it. The motion and its forces are only those within the cell. By the forces that set off that motion, the phonons' mean energy is 23 meV, and so the Huang–Rhys factor is 17. That makes the band 0.22 eV wide at half its height in the cold, and 0.34 eV at 300 K. The two states' parabolas cross 0.18 eV up, which is the classical barrier to capture without light. Any error in HSE06's gap passes into these energies. This capture is at the level (−1/−2), 0.91 eV above the valence-band top and 0.61 eV below the conduction-band bottom. That isn't among the levels above, since the state at a charge of −1 misses being stable by 0.23 eV where it comes nearest. In that state, with one unpaired electron and 55% of the atoms' spin on two S and one Sn, it has 4 S at 2.49 to 2.90 Å and 3 Zr at 2.52 to 2.73 Å. Stiff modes rule the phonons' mean energy, so the Huang–Rhys factor is a lower bound. In our tests in GaN, this method's emission peaks were 0.15 to 0.9 eV too low.", "No run was made at a positive charge, since the search stops where PBEsol shows no level of the defect's own for more holes, so such a state isn't ruled out."], "on_the_method": {"known_error": "This sort of defect wasn't checked systematically, but donors' levels deeper than 0.1 eV were 0.4 eV from measured ones on average, and anion vacancies' 0.6 eV; formation energies were 0.5 eV off for Schottky and Frenkel pairs, nearly all in halides, and a like calculation of neutral oxygen vacancies was 0.8 eV off."}}, "run_times": {"this_property": ["Our DFT code, r²SCAN single point, 2 runs (20 atoms): 8 s (20 k-points) and 48 s (84 k-points) on 4 vCPUs.", "Our DFT code, r²SCAN single point with band energies (20 atoms, 20 k-points, bands at 93 k-points): 15 s on 16 vCPUs (AMD EPYC).", "Our DFT code, r²SCAN single point with band energies (20 atoms, 20 k-points, bands at 14 k-points): 28 s on 4 vCPUs (Intel Xeon).", "Our DFT code, HSE06 single point with band energies (20 atoms, 32 k-points, bands at 3 k-points): 2.9 min on 32 vCPUs (AMD EPYC).", "Our DFT code, r²SCAN single point with band energies (20 atoms, 48 k-points, bands at 4 k-points): 16 s on 4 vCPUs (AMD EPYC).", "Our DFT code, r²SCAN DFPT Γ-point phonons, permittivity and Born charges with their ground state (20 atoms, 60 k-points, further k-points of its own for the field's response): 2.4 min on 16 vCPUs (AMD EPYC).", "pydefect, finite-size charge corrections, 8 runs: 2 to 3 s each on 4 vCPUs (AMD EPYC), summing to 21 s.", "Its runs, timed or not, include those on the perfect crystal, and any on an element, but not those behind its hull of competing phases."]}}